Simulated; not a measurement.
{"formula": "Sc2PdPtSb2", "space_group": "Pm", "property": "band gap", "method": {"name": "HSE06, without phonons or spin–orbit coupling, but for the values that name the coupling", "program": "dft", "known_error": "In our tests on nine compounds of Pd, Pt or Ir without moments, none an oxide, fluoride or chloride, HSE06 missed the measured gap by 0.3 eV on average, either way."}, "notes": ["The change that spin–orbit coupling makes to the gap is from HSE06 made self-consistent with it.", "Coordinates of k are in the reciprocal axes of the conventional cell."], "caution": "The crystal's structure or ground state is in some doubt; see the notes after the results.", "values": {"band_gap_eV": 0.57, "gap_type": "indirect", "valence_top_at": "Γ", "conduction_bottom_at": "zone-boundary point k = (0.5, 0.5, −0.5)", "least_direct_gap_eV": 0.66, "least_direct_gap_at": "Γ", "band_gap_with_spin_orbit_eV": 0.45, "least_direct_gap_with_spin_orbit_eV": 0.54}, "structure": {"cell": {"a": 7.774, "b": 4.488, "c": 14.884, "beta": 100.02}, "sites": [["Sc", "1a", 0, 0, 0], ["Sc", "1a", 0.2497, 0, 0.749], ["Sc", "1a", 0.4991, 0, 0.4991], ["Sc", "1a", 0.7493, 0, 0.2492], ["Sc", "1b", 0.001, 0.5, 0.5], ["Sc", "1b", 0.2508, 0.5, 0.2495], ["Sc", "1b", 0.5007, 0.5, 1], ["Sc", "1b", 0.7507, 0.5, 0.7496], ["Pd", "1a", 0.0627, 0, 0.1878], ["Pd", "1a", 0.5629, 0, 0.6871], ["Pd", "1a", 0.8131, 0, 0.4369], ["Pd", "1b", 0.5629, 0.5, 0.1873], ["Pt", "1a", 0.3118, 0, 0.9362], ["Pt", "1b", 0.0626, 0.5, 0.6877], ["Pt", "1b", 0.3118, 0.5, 0.4368], ["Pt", "1b", 0.8131, 0.5, 0.9364], ["Sb", "1a", 0.1239, 0, 0.3742], ["Sb", "1a", 0.3751, 0, 0.125], ["Sb", "1a", 0.6248, 0, 0.8742], ["Sb", "1a", 0.874, 0, 0.624], ["Sb", "1b", 0.1256, 0.5, 0.8748], ["Sb", "1b", 0.3763, 0.5, 0.6248], ["Sb", "1b", 0.6262, 0.5, 0.3745], ["Sb", "1b", 0.8755, 0.5, 0.1252]], "relaxed_in": "r²SCAN", "starting_structure": "a calculated one from the Open Quantum Materials Database"}, "ground_state": {"method": "r²SCAN", "program": "dft", "energy_above_hull_meV_per_atom": 2, "band_gap_eV": 0.42, "band_gap_with_spin_orbit_eV": 0.31, "magnetic_order": "none"}, "notes_on_the_results": {"notes": ["The coupling changes the ground state's gap by at most a third, and on average narrows its direct gaps by under a third of the least one, so the bands are taken not to be inverted by it.", "The remaining notes are on the crystal's structure and ground state.", "The ground state's band edges weren't searched for again with spin–orbit coupling, so its gap with that may be too wide."]}, "run_times": {"this_property": ["HSE06 single point with band energies (24 atoms, 32 k-points, bands at 3 k-points): 70 s on 32 vCPUs (AMD EPYC).", "HSE06 single point with band energies, 2 runs (24 atoms): 37 s (8 k-points, bands at 3 k-points) and 60 s (18 k-points, bands at 5 k-points) on 16 vCPUs (AMD EPYC).", "HSE06+SOC single point with band energies (24 atoms, 18 k-points, bands at 1 k-point): 4.7 min on 32 vCPUs (AMD EPYC).", "Together these used 3.6 vCPU-hours."]}}